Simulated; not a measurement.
{"series": "Responses to fields and strains: Fluorite oxides with 1 Sr on cation sites and 1 anion vacancy, in a cell of 32 formula units, as a (111) film at +2% strain", "what_changes": "the host", "about": "These values are gathered from the members' own records, and the series may have further members that aren't given here. A pair of members is compared in the methods that have both. The methods disagree on it if two put it in opposite orders, each by more than any stated margin, and it's otherwise too close to tell if one is within that margin. Signs are counted likewise. A percentage is null where the mean size is within the margin. Agreement between methods doesn't show that they're right.", "quantities": [{"quantity": "the polar phase's static permittivity normal to the film", "methods_and_checks": ["DFT, for one domain at 0 K, from structures that the learned potential PET-MAD proposed. Each functional has its own relaxations. Against measurements, the static permittivity of stress-free cells in r²SCAN+rVV10 had errors of −31 to +145% (8 values) in HfO2 and its alloys and −11 to +27% (6 values) in ZrO2 and its alloys."], "members": [{"member": "Hf0.5Zr0.5O2", "r²SCAN+rVV10": 24.4, "r²SCAN": 25.2, "PBEsol": 25.7, "LDA": 24.6}, {"member": "HfO2", "r²SCAN+rVV10": 21.8, "r²SCAN": 22.7, "PBEsol": 23.3, "LDA": 22.1}, {"member": "ZrO2", "r²SCAN+rVV10": 27.2, "r²SCAN": 28.1, "PBEsol": 28.5, "LDA": 27.2}], "agreement": {"margin": 0.3, "all methods": {"on_each_member's_sign": {"agree": 3, "disagree": 0}, "on_each_pair's_order": {"agree": 3, "disagree": 0}}, "r²SCAN against r²SCAN+rVV10": {"on_each_member's_sign": {"agree": 3, "disagree": 0}, "on_each_pair's_order": {"agree": 3, "disagree": 0}, "mean_difference": 0.867, "mean_absolute_difference_as_percent_of_the_mean_size": 3.5, "mean_absolute_difference_in_changes_between_members_as_percent_of_their_mean_size": 1.9}, "PBEsol against r²SCAN+rVV10": {"on_each_member's_sign": {"agree": 3, "disagree": 0}, "on_each_pair's_order": {"agree": 3, "disagree": 0}, "mean_difference": 1.37, "mean_absolute_difference_as_percent_of_the_mean_size": 5.6, "mean_absolute_difference_in_changes_between_members_as_percent_of_their_mean_size": 3.7}, "LDA against r²SCAN+rVV10": {"on_each_member's_sign": {"agree": 3, "disagree": 0}, "on_each_pair's_order": {"agree": 3, "disagree": 0}, "mean_difference": 0.167, "mean_absolute_difference_as_percent_of_the_mean_size": 0.7, "mean_absolute_difference_in_changes_between_members_as_percent_of_their_mean_size": 5.6}}}, {"quantity": "the polar phase's e33, in C/m²", "methods_and_checks": ["DFT, for one domain at 0 K, from structures that the learned potential PET-MAD proposed. Each functional has its own relaxations. Signs are for an axis along the polarisation, as counted from the fluorite structure. This quantity wasn't checked against measurements in HfO2 or ZrO2."], "members": [{"member": "Hf0.5Zr0.5O2", "r²SCAN+rVV10": -1.37, "r²SCAN": -1.36, "PBEsol": -1.27, "LDA": -1.35}, {"member": "HfO2", "r²SCAN+rVV10": -1.37, "r²SCAN": -1.47, "PBEsol": -1.3, "LDA": -1.28}, {"member": "ZrO2", "r²SCAN+rVV10": -1.44, "r²SCAN": -1.37, "PBEsol": -1.33, "LDA": -1.44}], "agreement": {"margin": 0.015, "all methods": {"on_each_member's_sign": {"agree": 3, "disagree": 0}, "on_each_pair's_order": {"agree": 0, "disagree": 2, "too_close_to_tell": 1}}, "r²SCAN against r²SCAN+rVV10": {"on_each_member's_sign": {"agree": 3, "disagree": 0}, "on_each_pair's_order": {"agree": 0, "disagree": 1, "too_close_to_tell": 2}, "mean_difference": -0.00667, "mean_absolute_difference_as_percent_of_the_mean_size": 4.3, "mean_absolute_difference_in_changes_between_members_as_percent_of_their_mean_size": 242.9}, "PBEsol against r²SCAN+rVV10": {"on_each_member's_sign": {"agree": 3, "disagree": 0}, "on_each_pair's_order": {"agree": 2, "disagree": 0, "too_close_to_tell": 1}, "mean_difference": 0.0933, "mean_absolute_difference_as_percent_of_the_mean_size": 6.7, "mean_absolute_difference_in_changes_between_members_as_percent_of_their_mean_size": 57.1}, "LDA against r²SCAN+rVV10": {"on_each_member's_sign": {"agree": 3, "disagree": 0}, "on_each_pair's_order": {"agree": 2, "disagree": 0, "too_close_to_tell": 1}, "mean_difference": 0.0367, "mean_absolute_difference_as_percent_of_the_mean_size": 2.6, "mean_absolute_difference_in_changes_between_members_as_percent_of_their_mean_size": 128.6}}}, {"quantity": "the polar phase's d33 with its plane clamped, in pm/V", "methods_and_checks": ["DFT, for one domain at 0 K, from structures that the learned potential PET-MAD proposed. Each functional has its own relaxations. Signs are for an axis along the polarisation, as counted from the fluorite structure. This quantity wasn't checked against measurements in HfO2 or ZrO2."], "members": [{"member": "Hf0.5Zr0.5O2", "r²SCAN+rVV10": -1.07, "r²SCAN": -1.46, "PBEsol": -0.87, "LDA": -0.01}, {"member": "HfO2", "r²SCAN+rVV10": -1.23, "r²SCAN": -1.79, "PBEsol": -1.06, "LDA": -0.46}, {"member": "ZrO2", "r²SCAN+rVV10": -0.79, "r²SCAN": -1.07, "PBEsol": -0.52, "LDA": 0.5}], "agreement": {"margin": 0.05, "all methods": {"on_each_member's_sign": {"agree": 1, "disagree": 1, "too_close_to_tell": 1}, "on_each_pair's_order": {"agree": 3, "disagree": 0}}, "r²SCAN against r²SCAN+rVV10": {"on_each_member's_sign": {"agree": 3, "disagree": 0}, "on_each_pair's_order": {"agree": 3, "disagree": 0}, "mean_difference": -0.41, "mean_absolute_difference_as_percent_of_the_mean_size": 39.8, "mean_absolute_difference_in_changes_between_members_as_percent_of_their_mean_size": 63.6}, "PBEsol against r²SCAN+rVV10": {"on_each_member's_sign": {"agree": 3, "disagree": 0}, "on_each_pair's_order": {"agree": 3, "disagree": 0}, "mean_difference": 0.213, "mean_absolute_difference_as_percent_of_the_mean_size": 20.7, "mean_absolute_difference_in_changes_between_members_as_percent_of_their_mean_size": 22.7}, "LDA against r²SCAN+rVV10": {"on_each_member's_sign": {"agree": 1, "disagree": 1, "too_close_to_tell": 1}, "on_each_pair's_order": {"agree": 3, "disagree": 0}, "mean_difference": 1.04, "mean_absolute_difference_as_percent_of_the_mean_size": 101.0, "mean_absolute_difference_in_changes_between_members_as_percent_of_their_mean_size": 118.2}}}, {"quantity": "the tetragonal phase's static permittivity normal to the film, with its fourfold axis at about 55° to the film's normal", "methods_and_checks": ["DFT, for one domain at 0 K, from structures that the learned potential PET-MAD proposed. Each functional has its own relaxations. Against measurements, the static permittivity of stress-free cells in r²SCAN+rVV10 had errors of −31 to +145% (8 values) in HfO2 and its alloys and −11 to +27% (6 values) in ZrO2 and its alloys."], "members": [{"member": "Hf0.5Zr0.5O2", "note": "In every method the tetragonal cell has distorted with the cell's own period, and only 44 to 74% of the Hf and Zr that could have eight bonds keep them. That can halve its permittivity.", "r²SCAN+rVV10": 33.3, "PBEsol": 37.6, "LDA": 28.8}, {"member": "HfO2", "note": "In every method the tetragonal cell has distorted with the cell's own period, and only 29 to 33% of the Hf and Zr that could have eight bonds keep them. That can halve its permittivity.", "r²SCAN+rVV10": 26.5, "r²SCAN": 31.8, "PBEsol": 27.2, "LDA": 24.9}, {"member": "ZrO2", "note": "In every method the tetragonal cell has distorted with the cell's own period, and only 33 to 44% of the Hf and Zr that could have eight bonds keep them. That can halve its permittivity.", "r²SCAN+rVV10": 28.1, "r²SCAN": 29.6, "PBEsol": 28.4, "LDA": 26.6}], "agreement": {"margin": 0.3, "all methods": {"on_each_member's_sign": {"agree": 3, "disagree": 0}, "on_each_pair's_order": {"agree": 2, "disagree": 1}}, "PBEsol against r²SCAN+rVV10": {"on_each_member's_sign": {"agree": 3, "disagree": 0}, "on_each_pair's_order": {"agree": 3, "disagree": 0}, "mean_difference": 1.77, "mean_absolute_difference_as_percent_of_the_mean_size": 6.0, "mean_absolute_difference_in_changes_between_members_as_percent_of_their_mean_size": 58.8}, "LDA against r²SCAN+rVV10": {"on_each_member's_sign": {"agree": 3, "disagree": 0}, "on_each_pair's_order": {"agree": 3, "disagree": 0}, "mean_difference": -2.53, "mean_absolute_difference_as_percent_of_the_mean_size": 8.6, "mean_absolute_difference_in_changes_between_members_as_percent_of_their_mean_size": 44.1}, "r²SCAN against r²SCAN+rVV10": {"on_each_member's_sign": {"agree": 2, "disagree": 0}, "on_each_pair's_order": {"agree": 0, "disagree": 1}, "mean_difference": 3.4, "mean_absolute_difference_as_percent_of_the_mean_size": 12.5, "mean_absolute_difference_in_changes_between_members_as_percent_of_their_mean_size": 237.5}}}, {"quantity": "the monoclinic phase's static permittivity normal to the film, with its long axis (when stress-free) at about 55° to the film's normal, its twofold axis at about 55° to the film's normal and the normal within its obtuse angle", "methods_and_checks": ["DFT, for one domain at 0 K, from structures that the learned potential PET-MAD proposed. Each functional has its own relaxations. Against measurements, the static permittivity of stress-free cells in r²SCAN+rVV10 had errors of −31 to +145% (8 values) in HfO2 and its alloys and −11 to +27% (6 values) in ZrO2 and its alloys."], "members": [{"member": "Hf0.5Zr0.5O2", "r²SCAN+rVV10": 20.9, "r²SCAN": 21.3, "PBEsol": 21.7, "LDA": 20.4}, {"member": "HfO2", "r²SCAN+rVV10": 19.5, "r²SCAN": 19.9, "PBEsol": 20.4, "LDA": 19.4}, {"member": "ZrO2", "r²SCAN+rVV10": 22.3, "r²SCAN": 22.8, "PBEsol": 23.1, "LDA": 21.5}], "agreement": {"margin": 0.2, "all methods": {"on_each_member's_sign": {"agree": 3, "disagree": 0}, "on_each_pair's_order": {"agree": 3, "disagree": 0}}, "r²SCAN against r²SCAN+rVV10": {"on_each_member's_sign": {"agree": 3, "disagree": 0}, "on_each_pair's_order": {"agree": 3, "disagree": 0}, "mean_difference": 0.433, "mean_absolute_difference_as_percent_of_the_mean_size": 2.1, "mean_absolute_difference_in_changes_between_members_as_percent_of_their_mean_size": 3.6}, "PBEsol against r²SCAN+rVV10": {"on_each_member's_sign": {"agree": 3, "disagree": 0}, "on_each_pair's_order": {"agree": 3, "disagree": 0}, "mean_difference": 0.833, "mean_absolute_difference_as_percent_of_the_mean_size": 4.0, "mean_absolute_difference_in_changes_between_members_as_percent_of_their_mean_size": 3.6}, "LDA against r²SCAN+rVV10": {"on_each_member's_sign": {"agree": 3, "disagree": 0}, "on_each_pair's_order": {"agree": 3, "disagree": 0}, "mean_difference": -0.467, "mean_absolute_difference_as_percent_of_the_mean_size": 2.2, "mean_absolute_difference_in_changes_between_members_as_percent_of_their_mean_size": 25.0}}}]}